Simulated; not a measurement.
{"formula": "Ta2RuB2", "space_group": "P4/mnc", "property": "orbital make-up of the electronic states", "method": {"name": "r²SCAN, with Löwdin's projections of the states", "program": "our DFT code", "known_error": "In our tests on 61 crystals, our DFT code and VASP agreed within 0.05 eV on a centre and 1 point on a share nine times in ten, but another choice of orbitals often changes a share by 10 to 60% of itself, and typically moves a centre by 0.1 eV, or by 0.3 for an early metal's d and 0.7 for a metal's p."}, "notes": ["Our DFT code projects the states on free atoms' orbitals, made orthogonal by Löwdin's method, and our own script averages over energy, so counts and shares are approximate.", "A shell's centre is the mean energy of the middle 80% of its filled states, over all its element's atoms, and its marks are the means around their 10% and 90% points. Its count includes its share of the bonds, so a formally empty shell has one too.", "Energies are from the Fermi level, and states are counted down to −12 eV, or −17 for Ta 5d and B 2p. A shell may have gaps between its marks, so its centre is a mean and needn't be a level. Weight in a distant band can pull a mark far out, and the centre too.", "Densities of states are of both spins, and are converged to about 5%, except beside narrow peaks and in dips. Those at the Fermi level are averaged over about 0.1 eV, so beside a steep edge they take in its tail.", "The rest of the states lies in shells that aren't named, such as most elements' outer s, or in no orbital, as between the atoms. Most metals' empty p shells aren't projected on, so their neighbours' counts and shares take in part of that weight.", "These states are calculated without spin–orbit coupling, which would split Ta 5d."], "values": {"filled_shells": {"Ta 5d": {"electrons_per_atom": 3.8, "centre_eV": -3.81, "lower_mark_eV": -7.7, "upper_mark_eV": -0.9}, "Ru 4d": {"electrons_per_atom": 7.1, "centre_eV": -3.61, "lower_mark_eV": -6.1, "upper_mark_eV": -1.2}, "B 2p": {"electrons_per_atom": 2.6, "centre_eV": -4.54, "lower_mark_eV": -8.0, "upper_mark_eV": -2.1}}, "states_at_the_fermi_level_per_eV_per_atom": 0.44, "mean_states_per_eV_per_atom_in_ranges_from_the_fermi_level": {"−1.5 to 0 eV": 0.32, "−0.3 to 0 eV": 0.46, "0 to 0.3 eV": 0.51, "0 to 1.5 eV": 0.49}, "shares_at_the_fermi_level_percent": {"Ta 5d": 54, "Ru 4d": 32, "B 2p": 8, "the rest": 5}, "states_at_the_fermi_level_per_eV_per_atom_of_its_element": {"Ta 5d": 0.6, "Ru 4d": 0.71, "B 2p": 0.091}}, "structure": {"cell": {"a": 5.879, "c": 6.804}, "sites": [["Ta", "8h", 0.1665, 0.3139, 0], ["Ru", "4e", 0, 0, 0.2777], ["B", "8g", 0.1132, 0.6132, 0.25]], "relaxed_in": "r²SCAN", "starting_structure": "a calculated one from the Open Quantum Materials Database"}, "ground_state": {"method": "r²SCAN", "program": "our DFT code", "energy_above_hull_meV_per_atom": 31, "magnetic_order": "none"}, "notes_on_the_results": {"notes": ["Within 1.5 eV of the Fermi level the density of states, per eV and atom and averaged over about 0.1 eV, is highest (0.63) at +0.80 eV. Within 1.5 eV of the Fermi level it is lowest (0.21) at −1.20 eV."]}, "run_times": {"this_property": ["Our DFT code, r²SCAN single point with density of states (20 atoms, 180 k-points, 1,210-point k-mesh for the density of states): 41 s on 16 vCPUs (Intel Xeon)."]}}